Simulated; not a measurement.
{"formula": "Na2In2GeS6", "space_group": "Cc", "property": "band gap under pressure", "method": {"name": "r²SCAN+rVV10, from cells of slightly less and more volume with the shape and atoms relaxed, at 0 K", "program": "dft", "known_error": "In our tests of r²SCAN on nine mostly stiff crystals without moments, the gap's dE/d ln V was on average 1.0 eV from the measured one and its dE/dP 7 meV per GPa, though a soft crystal's error per GPa can be many times that."}, "notes": ["The remaining notes are on the crystal's structure and ground state.", "The gap in r²SCAN+rVV10 is typically 20 to 30% too narrow, by our tests."], "structure": {"cell": {"a": 12.164, "b": 7.771, "c": 12.294, "beta": 109.05}, "sites": [["Na", "4a", 0, 0.0754, 0], ["Na", "4a", 0.2203, 0.3023, 0.6684], ["In", "4a", 0.0396, 0.4184, 0.3131], ["In", "4a", 0.3543, 0.0649, 0.0073], ["Ge", "4a", 0.2927, 0.2241, 0.2538], ["S", "4a", 0.02, 0.2758, 0.4832], ["S", "4a", 0.2156, 0.0022, 0.8099], ["S", "4a", 0.2173, 0.2526, 0.0655], ["S", "4a", 0.251, 0.4558, 0.3399], ["S", "4a", 0.4169, 0.1965, 0.626], ["S", "4a", 0.4843, 0.2294, 0.3021]], "relaxed_in": "r²SCAN+rVV10", "starting_structure": "a measured one from the Crystallography Open Database"}, "values": {"gap_slope_with_pressure_meV_per_GPa": -82.3, "gap_slope_with_log_volume_eV": 1.94, "least_direct_gap_slope_with_log_volume_eV": 1.94, "hydrostatic_bulk_modulus_GPa": 23.6}, "ground_state": {"method": "r²SCAN+rVV10", "program": "dft", "energy_above_hull_meV_per_atom": 9, "band_gap_eV": 2.71, "magnetic_order": "none"}, "notes_on_the_results": {"notes": ["With 2% less and more volume (steps of 0.02 in ln V), and the shape and atoms relaxed, the pressure changes by +0.48 and −0.46 GPa, which is a bulk modulus of 23.6 GPa. Each 1% of volume changes a by −0.05%, b by 0.70% and c by 0.26%, and the angles too.", "The r²SCAN+rVV10 gap changes by −42 meV when squeezed and by +36 meV when stretched, so dE/d ln V is 1.94 eV and dE/dP is −82.3 meV per GPa.", "The gap stays direct, so the least direct gap has nearly the same slope."]}, "run_times": {"this_property": ["r²SCAN+rVV10 relaxation in a fixed cell, 9 runs (22 atoms, 75 k-points): from 30 s (3 steps) to 78 s (6 steps) on 16 vCPUs (AMD EPYC), summing to 7.3 min.", "r²SCAN+rVV10 single point with band energies, 3 runs (22 atoms, 24 k-points, bands at 14 k-points): 11 to 13 s each on 16 vCPUs (AMD EPYC), summing to 36 s.", "Together these used 2.1 vCPU-hours."]}}